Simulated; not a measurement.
{"formula": "Sc2W4Al3C3", "space_group": "C2/c", "property": "Bader charges", "method": {"name": "r²SCAN, with Bader's analysis of the density", "program": "our DFT code", "known_error": "In our tests on over 100 crystals, our DFT code's and VASP's mean charges of an element differed by 0.01 e in the median, and by about 0.3 e at most, in perchlorates, where our DFT code's match a calculation with all the electrons."}, "notes": ["Sites are numbered by element in the order of the structure's list, and are given only where an element's atoms differ by 0.05 e or more.", "A Bader charge is not an oxidation state: in a salt it's usually smaller, and in an alloy it also counts how the atoms share the space.", "Our own script averages the atoms' charges, and gives any maximum of the density on a bond between two like atoms of a non-metal or metalloid to those atoms.", "Electrons between the atoms, as in an electride, count as an atom's unless the density has a maximum there.", "The values leave out spin–orbit coupling."], "values": {"mean_charges_e": {"Sc": 1.58, "W": 0.05, "Al": 0.59, "C": -1.7}, "charges_of_unlike_sites_e": {"C1": -1.73, "C2": -1.68}, "mean_basin_volumes_Å3": {"Sc": 10.8, "W": 18.7, "Al": 13.7, "C": 10.7}}, "structure": {"cell": {"a": 9.296, "b": 5.375, "c": 13.955, "beta": 103.47}, "sites": [["Sc", "8f", 0.0411, 0.0806, 0.8881], ["W", "8f", 0.11, 0.4045, 0.0796], ["W", "8f", 0.2286, 0.4222, 0.4206], ["Al", "4e", 0, 0.4288, 0.25], ["Al", "8f", 0.2421, 0.1542, 0.2516], ["C", "4c", 0.25, 0.25, 0], ["C", "8f", 0.0841, 0.2516, 0.4999]], "relaxed_in": "r²SCAN", "starting_structure": "a calculated one from the Open Quantum Materials Database"}, "ground_state": {"method": "r²SCAN", "program": "our DFT code", "energy_above_hull_meV_per_atom": 0, "magnetic_order": "none"}, "run_times": {"this_property": ["Our DFT code, r²SCAN single point with Bader charges (24 atoms, 300 k-points): 38 s on 16 vCPUs (AMD EPYC)."]}}